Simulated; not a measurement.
{"formula": "W3MoTe2Se6", "space_group": "P-6m2", "property": "Seebeck coefficient against doping and temperature", "of": {"carriers": "electrons"}, "method": {"name": "Boltzmann equation at a constant relaxation time, on r²SCAN's bands with spin–orbit coupling and without rVV10", "program": "The DFT code and BoltzTraP2 26.3.1", "known_error": "In our tests on 18 doped crystals with gaps under 1 eV in r²SCAN, it missed 76 measured coefficients by 24 μV/K in the median, and nine in ten by under 100. Our checks add no k-points between the lines that a note describes, so a value can occasionally be off by several times what they show, above all where many bands cross near an edge, as in a supercell."}, "notes": ["Each mass is that of one parabolic band with as many electrons and the same conductivity or Seebeck coefficient. Those are of the electrons alone, and count the undoped crystal's own among them.", "The values without an axis are for grains of all orientations side by side.", "While one sign of carrier conducts, the coefficient depends on how the relaxation time changes with energy, and not on its length. The second set of values has scattering in proportion to the density of states, which in doped crystals missed measurements by more, nearly always falling short, and sometimes had the wrong sign.", "The highest power factor is sought among the dopings of 10¹⁷ to 10²¹ per cm³ that give the coefficient the carriers' own sign, and leave the Fermi level within 0.5 eV of the gap.", "Doping only moves the Fermi level in the static crystal's bands, which is crude at 10²¹ per cm³. Phonon drag and polarons are left out, and whether the crystal can be so doped or so heated isn't calculated.", "The remaining notes are on the crystal's structure and ground state.", "Without spin–orbit coupling, a narrow gap in r²SCAN+rVV10 of a compound of Sb, Te, Hg or Tl can be too wide as well as too narrow."], "caution": "Some of these results are doubtful; see the notes after them.", "structure": {"cell": {"a": 3.354, "c": 26.874}, "sites": [["W", "1a", 0, 0, 0], ["W", "2h", "1/3", "2/3", 0.2429], ["Mo", "1b", 0, 0, 0.5], ["Te", "2h", "1/3", "2/3", 0.4305], ["Se", "2g", 0, 0, 0.1816], ["Se", "2g", 0, 0, 0.3042], ["Se", "2h", "1/3", "2/3", 0.0613]], "relaxed_in": "r²SCAN+rVV10", "starting_structure": "a calculated one from the Alexandria database"}, "values": {"net_doping_per_cm3": [1e+18, 1e+19, 1e+20, 1e+21], "seebeck_coefficient_microvolt_per_K": {"300 K": [-588, -391, -208, -59], "600 K": [-672, -482, -286, -109], "900 K": [-347, -494, -331, -144]}, "seebeck_coefficient_with_scattering_by_density_of_states_microvolt_per_K": {"300 K": [-495, -302, -142, -35], "600 K": [-610, -421, -232, -69], "900 K": [-290, -439, -279, -97]}, "seebeck_coefficient_by_axis_microvolt_per_K": {"a": {"300 K": [-596, -400, -214, -57], "600 K": [-673, -484, -288, -107], "900 K": [-334, -492, -330, -142]}, "c": {"300 K": [-511, -316, -141, -89], "600 K": [-644, -448, -262, null], "900 K": [-636, -531, -344, null]}}, "conductivity_over_relaxation_time_1e18_per_ohm_m_s": {"300 K": [0.046, 0.46, 4.5, 40], "600 K": [0.043, 0.43, 4.2, 38], "900 K": [0.15, 0.42, 3.8, 34]}, "conductivity_over_relaxation_time_by_axis_1e18_per_ohm_m_s": {"a": {"300 K": [0.063, 0.63, 6.3, 58], "600 K": [0.061, 0.6, 6.0, 54], "900 K": [0.21, 0.59, 5.4, 49]}, "c": {"300 K": [0.014, 0.13, 0.99, 4.5], "600 K": [0.0079, 0.077, 0.71, null], "900 K": [0.02, 0.07, 0.64, null]}}, "undoped_seebeck_coefficient_microvolt_per_K": {"600 K": -322, "900 K": -266}, "undoped_seebeck_coefficient_with_scattering_by_density_of_states_microvolt_per_K": {"600 K": -302, "900 K": -211}, "undoped_seebeck_coefficient_by_axis_microvolt_per_K": {"a": {"600 K": -299, "900 K": -250}, "c": {"600 K": -845, "900 K": -652}}, "undoped_conductivity_over_relaxation_time_1e18_per_ohm_m_s": {"600 K": 0.0061, "900 K": 0.14}, "undoped_conductivity_over_relaxation_time_by_axis_1e18_per_ohm_m_s": {"a": {"600 K": 0.0088, "900 K": 0.2}, "c": {"600 K": 0.00076, "900 K": 0.016}}, "undoped_carriers_of_each_sign_per_cm3": {"600 K": 9.7e+16, "900 K": 2.5e+18}, "fermi_level_above_the_conduction_band_bottom_eV": {"300 K": [-0.1, -0.04, 0.03, 0.17], "600 K": [-0.27, -0.15, -0.03, 0.15], "900 K": [-0.38, -0.28, -0.1, 0.12]}, "conductivity_mass_in_electron_masses": {"300 K": [0.61, 0.61, 0.62, 0.7], "600 K": [0.66, 0.66, 0.67, 0.74], "900 K": [0.73, 0.73, 0.74, 0.82]}, "seebeck_mass_in_electron_masses": {"300 K": [2.1, 2.1, 2.2, 2.0], "600 K": [2.1, 2.1, 2.1, 2.0], "900 K": [2.0, 2.0, 2.0, 1.9]}, "highest_power_factor_over_relaxation_time_1e10_W_per_m_K2_s": {"300 K": 23, "600 K": 50, "900 K": 73}, "doping_at_that_power_factor_per_cm3": {"300 K": 2e+20, "600 K": 5e+20, "900 K": 7e+20}, "seebeck_coefficient_at_that_power_factor_microvolt_per_K": {"300 K": -145, "600 K": -158, "900 K": -170}, "gap_of_these_bands_eV": 0.81}, "ground_state": {"method": "r²SCAN+rVV10", "program": "dft", "energy_above_hull_meV_per_atom": 26, "magnetic_order": "none"}, "notes_on_the_results": {"notes": ["The undoped crystal's own electrons and holes change the coefficient by 10 μV/K or more up to 10¹⁹ per cm³ at 900 K, and the second set's often at heavier doping and lower temperature too. Those values hang on the gap, and on giving electrons and holes the same relaxation time. r²SCAN usually makes a gap too narrow. HSE06 gives these bands a gap of 1.08 eV.", "The bands have a gap of 0.81 eV, against a gap of 0.84 eV without spin–orbit coupling.", "The sums count the calculated bands' states within 1.2 eV of the band edges, with BoltzTraP2's limit on the Fermi function's argument (fd._FD_XMAX) set to 60. For the second set, our script finds the mean squared velocity at each energy in bins of 0.005 meV, on up to eight randomly shifted k-meshes.", "BoltzTraP2 interpolated the bands from 234 k-points that symmetry leaves distinct, and misses further points near the edges by about 6 meV. The crystal's lattice planes lie up to 26.9 Å apart, so each k-point near a band edge was put on a line of 16 across the zone, at right angles to those planes. As a check, the sums were repeated with lines of half as many, and with a Fourier series that is smoother from one line to the next, each time with other random shifts. That changes the given tables of Seebeck coefficients and conductivities by 5% or less, with a coefficient's size taken as at least 86 μV/K and at most 500. Any that it changes by over 5%, or doesn't give, is null, as is an axis's coefficient wherever its conductivity is. So is any mass or power factor that rests on one, or itself changes by over 10%, or whose best doping isn't settled.", "The undoped values hang on the gap, and the coefficient above all on the assumption that electrons and holes have the same relaxation time. At 600 K they hold only for a perfect crystal, since a real one's defects can outnumber so few carriers. At 300 K so few carriers cross the gap that they aren't given.", "The remaining notes are on the crystal's structure and ground state.", "Learned potentials relaxed some other structures of this formula and put them higher, and DFT didn't calculate them, so one may still be lower."]}, "run_times": {"this_property": ["r²SCAN single point, 2 runs (12 atoms): 11 s (49 k-points) and 33 s (242 k-points) on 4 vCPUs (AMD EPYC).", "r²SCAN single point with band energies (12 atoms, 162 k-points, bands at 66 k-points): 15 s on 16 vCPUs (AMD EPYC).", "r²SCAN single point with band energies (12 atoms, 162 k-points, bands at 24 k-points): 31 s on 4 vCPUs (AMD EPYC).", "r²SCAN+SOC single point with band energies, 2 runs (12 atoms, 162 k-points): 35 s (bands at 32 k-points) and 49 s (bands at 65 k-points) on 16 vCPUs (AMD EPYC).", "r²SCAN+SOC single point with band energies (12 atoms, 162 k-points, bands at 175 k-points): 4.2 min on 16 vCPUs (Intel Xeon).", "BoltzTraP2, band interpolation and Boltzmann transport, 3 runs (12 atoms, 26 bands): from 49 s (130 irreducible k-points) to 1.9 min (234 irreducible k-points) on 4 vCPUs (AMD EPYC), summing to 4.6 min.", "Together these used 2.0 vCPU-hours."]}}